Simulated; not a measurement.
{"formula": "Pr3Si2S8Cl", "space_group": "C2/c", "property": "band gap", "method": {"name": "HSE06, without phonons or spin–orbit coupling", "program": "our DFT code", "known_error": "In our tests on six semiconductors with 4f electrons in the core, HSE06's gap was narrower than the measured one, mostly an edge of absorption, by 0.35 eV on average and by up to 0.6."}, "notes": ["HSE06's band edges were sought on its k-mesh, at points where the ground state's bands lie at or near their edges, and where its own levels pointed to a narrower gap. So a place that symmetry doesn't fix is usually taken from those bands, and is only rough.", "Real 4f levels can lie within the gap, and absorb light below it.", "Coordinates of k are in the reciprocal axes of the conventional cell.", "The remaining notes are on the crystal's structure and ground state.", "Pr is calculated as trivalent, with its 4f electrons held in the core, so their moment and levels are left out. Its PAW file is pslibrary's, regenerated with an added f projector that was set by agreement with VASP."], "values": {"band_gap_eV": 3.75, "gap_type": "indirect, but nearly direct", "valence_top_at": "zone-boundary point k = (0.5, 0.5, −0.5)", "conduction_bottom_at": "near k = (0.33, 0.03, 0.44)", "least_direct_gap_eV": 3.77, "least_direct_gap_at": "Γ"}, "structure": {"cell": {"a": 15.709, "b": 7.717, "c": 11.068, "beta": 96.81}, "sites": [["Pr", "4e", 0, 0.1164, 0.25], ["Pr", "8f", 0.1937, 0.3788, 0.6867], ["Si", "8f", 0.1604, 0.0319, 0.031], ["S", "8f", 0.0657, 0.1554, 0.5536], ["S", "8f", 0.1465, 0.249, 0.1425], ["S", "8f", 0.1482, 0.0897, 0.843], ["S", "8f", 0.2158, 0.4267, 0.4155], ["Cl", "4e", 0, 0.4945, 0.25]], "relaxed_in": "r²SCAN", "starting_structure": "a measured one from the Crystallography Open Database"}, "ground_state": {"method": "r²SCAN", "program": "our DFT code", "energy_above_hull_meV_per_atom": 0, "band_gap_eV": 3.18, "magnetic_order_without_4f_moments": "none"}, "run_times": {"this_property": ["Our DFT code, HSE06 single point with band energies (28 atoms, 9 k-points, bands at 6 k-points): 5.2 min on 16 vCPUs (AMD EPYC)."]}}